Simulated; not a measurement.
{"formula": "Rb2KCl3", "space_group": "Immm", "property": "effective masses", "method": {"name": "r²SCAN+rVV10 without spin–orbit coupling or phonons, as the bare bands' conductivity masses, averaged over each edge's carriers at 300 K", "program": "The DFT code and BoltzTraP2 26.3.1", "known_error": "We have no test on bands as narrow as its holes', whose masses depend strongly on the functional, and whose real carriers often hop as small polarons, while in our tests the electrons' masses of 12 semiconductors were 8% off HSE06's."}, "notes": ["A carrier's mass is the harmonic mean over directions.", "The distance to the next band is the least at one k-point, among the states within 0.1 eV of the edge.", "The remaining notes are on the crystal's structure and ground state.", "The gap of a halide in r²SCAN+rVV10 is typically 25 to 35% too narrow, by our tests."], "structure": {"cell": {"a": 4.547, "b": 6.458, "c": 13.69}, "sites": [["Rb", "4i", 0, 0, 0.3318], ["K", "2a", 0, 0, 0], ["Cl", "2d", 0.5, 0, 0.5], ["Cl", "4j", 0.5, 0, 0.1585]], "relaxed_in": "r²SCAN+rVV10", "starting_structure": "a calculated one from the Alexandria database"}, "values": {"electron_mass_mₑ": 0.44, "electron_density_of_states_mass_mₑ": 0.43, "effective_density_of_conduction_states_at_300_K_per_cm3": 7.2e+18, "conduction_bottom_at": "Γ", "distance_to_the_next_conduction_band_eV": 1.82, "hole_mass_mₑ": 4.0, "hole_masses_by_direction_mₑ": {"along c": 4.0, "along a": 4.0, "along b": 4.0}, "hole_density_of_states_mass_mₑ": 7.8, "effective_density_of_valence_states_at_300_K_per_cm3": 5.4e+20, "valence_top_at": "Γ", "distance_to_the_next_valence_band_eV": 0.0}, "ground_state": {"method": "r²SCAN+rVV10", "program": "dft", "energy_above_hull_meV_per_atom": 8, "magnetic_order": "none"}, "run_times": {"this_property": ["r²SCAN+rVV10 single point with band energies, 2 runs (6 atoms, 48 k-points): 11 s (bands at 31 k-points) and 12 s (bands at 50 k-points) on 4 vCPUs (Intel Xeon).", "r²SCAN+rVV10 single point with band energies, 4 runs (6 atoms, 48 k-points): from 9 s (bands at 257 k-points) to 13 s (bands at 320 k-points) on 16 vCPUs (Intel Xeon), summing to 44 s.", "BoltzTraP2, band interpolation and Boltzmann transport (6 atoms, 9 bands, 559 irreducible k-points): 19 s on 4 vCPUs (Intel Xeon).", "Together these used 15 vCPU-minutes."]}}